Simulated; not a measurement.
{"formula": "La2IrZnC", "space_group": "P4/mmm", "property": "optical response and colour of a metal", "method": {"name": "r²SCAN", "program": "dft", "known_error": "In our tests on 21 metals, its reflectance near 633 nm missed the measured one by 4 percentage points in the median, but by 19 to 28 in copper, TiN and AuAl₂, and in an earlier test by 38 in VN."}, "notes": ["The spectrum is that of independent particles, without local fields or spin–orbit coupling. The free electrons' damping isn't calculated, but taken as 0.1 eV. The transitions between bands are smeared by 0.1 eV, and their lifetimes, which would smooth peaks and dips, are left out.", "A reflectance is a flat surface's at normal incidence, and the colour is that of its mirror reflection in daylight. They and ε are means over polarisations. The film is free-standing and has that mean ε, and the sunlight is AM1.5G. The sphere is far smaller than the wavelength, and a value for a range is a mean over photon energy.", "r²SCAN misplaces the f levels of La, so the transitions from or to them are unreliable.", "The lowest plasmon is taken as the first energy at which ε₁ rises through zero with an ε₂ under 2, or under 5 if that zero is sharp. The strongest peak of energy loss can lie far higher. Over 8 eV ε₁ often grazes zero, so the plasmon can be many eV wide, and another zero could have counted. Its energy hasn't been tested against measurement."], "structure": {"cell": {"a": 5.379, "c": 3.858}, "sites": [["La", "2e", 0, 0.5, 0.5], ["Ir", "1a", 0, 0, 0], ["Zn", "1c", 0.5, 0.5, 0], ["C", "1b", 0, 0, 0.5]], "relaxed_in": "r²SCAN", "starting_structure": "a calculated one from the Alexandria database"}, "values": {"unscreened_plasma_energy_of_free_electrons_eV": 4.29, "least_unscreened_plasma_energy_over_polarisations_eV": 4.06, "polarisation_of_plasmon_and_onset": "along c", "lowest_plasmon_eV": 8.14, "interband_onset_eV": null, "reflectance_percent": {"450 nm": 46, "550 nm": 55, "633 nm": 59, "650 nm": 60}, "permittivity_at_633_nm": {"ε1": -7.3, "ε2": 15}, "interband_ε2": {"0.5 eV": 61, "0.75 eV": 43, "1 eV": 19, "1.25 eV": 21, "1.5 eV": 26, "2 eV": 14, "3 eV": 7.5, "5 eV": 7.0}, "plasmonic_quality_−ε1/ε2_at_633_nm": 0.48, "colour_CIELAB": {"L*": 79, "a*": 0, "b*": 9, "C*": 9}, "sunlight_absorbed_by_an_opaque_piece_percent": 41, "daylight_through_a_10_nm_film_percent": 34, "width_of_hyperbolic_range_eV": 0.0, "absorption_of_a_small_sphere_in_water_um2_per_um3": {"400 to 700 nm": 25, "700 to 1350 nm": 6.3}, "mean_interband_ε2_from_800_to_2500_nm": 32}, "ground_state": {"method": "r²SCAN", "program": "dft", "energy_above_hull_meV_per_atom": 55, "magnetic_order": "none"}, "notes_on_the_results": {"notes": ["The free electrons' plasma energy is 4.29 eV (4.1 across c and 4.7 along c). The plasmon is given for light polarised along c, where the crystal conducts best. That polarisation's ε₁ first rises through zero at 3.66 eV, but with an ε₂ of 6.5 that is too damped to count as a plasmon. The lowest zero that is sharp, or has little loss, is the plasmon at 8.14 eV.", "Up to 8 eV, the mean ε₂ of the transitions between bands has local peaks of 26 at 1.5 eV and 8.1 at 4.6 eV. For light polarised along c, the ε₂ of the transitions between bands is already over 1 at 0.3 eV, the lowest energy that is looked at, so no onset is given. A clear window, in which it stays under 1 just above the plasmon, is looked for only where the plasmon lies under 5 eV.", "At 633 nm, by axis, ε is −3.6 + 14i across c and −15 + 18i along c. Depending on the polarisation, it reflects 53% across c and 71% along c, a contrast of 17 points by the unrounded values.", "The absorption of a small sphere of it in water has no strong, clear peak between 0.5 and 5 eV, but rises to 64 μm² per μm³ by 5 eV. The sphere's plasmon needs ε₁ near −3.5 and a small ε₂.", "From 4.10 eV to 4.70 eV, ε₁ is negative for one polarisation and positive for another, and that is the widest of several such stretches. But to count as hyperbolic it has to be larger in size than ε₂ in both, and no such range is 0.05 eV wide. Within that stretch it comes nearest at 4.60 eV, where ε is 0.76 + 8.7i across c and −0.43 + 6.8i along c."]}, "run_times": {"this_property": ["r²SCAN single point with independent-particle optics (5 atoms, 504 k-points, 252-point k-mesh for the optics, 91 bands, k·p interpolation between the k-points): 47 s on 4 vCPUs (AMD EPYC)."]}}